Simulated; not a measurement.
{"formula": "SrIn4Ga2", "space_group": "Cmmm", "property": "relaxed structure and formation energy", "method": {"name": "r²SCAN", "program": "dft", "known_error": "On alloys and other crystals with few anions or none in our tests, it missed measured formation enthalpies by 0.05 eV per atom and volumes by 1.5% on average. Its competing phases and elements may have used any of our builds. Put on one zero, their energies agreed within 0.13 meV per atom in nine of ten, but about one magnetic run in fifty ended in another state."}, "notes": ["A learned potential took the relaxation's first steps, and DFT finished it. No distortion of lower symmetry was looked for, except any that an order of spins or orbitals brings, so the crystal may be unstable against one.", "The hull is built from a list of measured and predicted phases of these elements, in the same method. Most of those were relaxed by a learned potential and then loosely by DFT, which in a few left the potential's cell as it was.", "The states at the Fermi level are averaged over about 0.1 eV.", "A label such as In1 counts that element's sites, in the structure's order.", "The formation energy is relative to fcc Sr (ferromagnetic in r²SCAN, unlike the real metal; the moments lower that metal by about 8 meV per Sr atom), tetragonal In and α-Ga.", "Our list of phases has no other structure of this formula, so none was compared."], "caution": "Some of these results are doubtful; see the notes after them.", "structure": {"cell": {"a": 4.722, "b": 16.112, "c": 4.694}, "sites": [["Sr", "2a", 0, 0, 0], ["In", "4i", 0, 0.3163, 0], ["In", "4j", 0, 0.1775, 0.5], ["Ga", "4j", 0, 0.4223, 0.5]], "relaxed_in": "r²SCAN", "before_relaxation": {"source": "a calculated one from the Alexandria database", "space_group": "Cmmm", "cell": {"a": 4.69, "b": 16.574, "c": 4.757}, "sites": [["Sr", "2a", 0, 0, 0], ["In", "4i", 0, 0.3181, 0], ["In", "4j", 0, 0.1779, 0.5], ["Ga", "4j", 0, 0.4238, 0.5]]}}, "values": {"formation_energy_eV_per_atom": -0.237, "energy_above_hull_meV_per_atom": 83, "cohesive_energy_eV_per_atom": 2.68, "band_gap_eV": 0.0, "states_at_fermi_level_per_eV_per_atom": 0.47, "unenhanced_sommerfeld_coefficient_mJ_per_K2_per_mol_of_atoms": 1.11, "density_g_per_cm3": 6.38, "volume_Å3_per_atom": 25.51, "magnetic_order": "none", "dimensions_of_bonding": 3, "is_polar": false, "nearest_neighbours_Å": {"Ga–Ga": 2.5, "In–Ga": 2.86, "Sr–Ga": 3.56}, "neighbours": {"Sr": "8 Ga at 3.56 Å and 8 In (4 at 3.70 and 4 at 3.79 Å)", "In1": "2 Ga at 2.90 Å, 8 In (2 at 3.18, 2 at 3.24 and 4 at 3.33 Å) and 2 Sr at 3.79 Å [cuboctahedron]", "In2": "2 Ga at 2.86 Å (111° apart), 8 In (2 at 3.24, 2 at 3.32 and 4 at 3.33 Å) and 2 Sr at 3.70 Å", "Ga": "1 Ga at 2.50 Å, 4 In (2 at 2.86 and 2 at 2.90 Å) and 4 Sr at 3.56 Å"}, "lowest_mixture_of_other_formulas": [{"formula": "SrIn6", "space_group": "P4/nbm", "share_of_atoms": 0.5, "formation_energy_eV_per_atom": -0.297, "structure_is_from": "Alexandria"}, {"formula": "SrGa4", "space_group": "I4/mmm", "share_of_atoms": 0.357, "formation_energy_eV_per_atom": -0.479, "structure_is_from": "the Materials Project"}, {"formula": "In", "share_of_atoms": 0.143}], "energy_above_that_mixture_meV_per_atom": 83}, "notes_on_the_results": {"notes": ["In a separate calculation of its elastic constants at 0 K, a strain lowered the structure's energy, so it came out mechanically unstable. These values are for it undistorted.", "No moments survive from a start with parallel spins."]}, "run_times": {"relaxation_and_ground_state": ["The learned potential PET-MAD, first guess at the structure, which DFT may not use (7 atoms): 16 s on 4 vCPUs (AMD EPYC).", "r²SCAN single point, 4 runs (7 atoms): from 4 s (192 k-points, light settings) to 15 s (480 k-points) on 4 vCPUs (AMD EPYC), summing to 41 s.", "r²SCAN relaxation, 2 runs (7 atoms, 8 steps): 7 s (224 k-points) and 19 s (480 k-points) on 16 vCPUs (AMD EPYC).", "r²SCAN single point with band energies (7 atoms, 280 k-points, bands at 220 k-points): 8 s on 16 vCPUs (Intel Xeon).", "Together these used 13 vCPU-minutes."]}}